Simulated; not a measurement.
{"formula": "CaCo12B6", "space_group": "R-3m", "property": "Bader charges", "method": {"name": "r²SCAN, with Bader's analysis of the density", "program": "our DFT code", "known_error": "In our tests on over 100 crystals, our DFT code's and VASP's mean charges of an element differed by 0.01 e in the median, and by about 0.3 e at most, in perchlorates, where our DFT code's match a calculation with all the electrons."}, "notes": ["Sites are numbered by element in the order of the structure's list, and are given only where an element's atoms differ by 0.05 e or more.", "A Bader charge is not an oxidation state: in a salt it's usually smaller, and in an alloy it also counts how the atoms share the space.", "Our own script averages the atoms' charges, and gives any maximum of the density on a bond between two like atoms of a non-metal or metalloid to those atoms.", "Electrons between the atoms, as in an electride, count as an atom's unless the density has a maximum there.", "The remaining notes are on the crystal's structure and ground state.", "r²SCAN puts the magnetic metals Cr, Fe and Co too low in energy beside many of their compounds, so one that has been made can seem unstable, most of all where that element is among its competing phases.", "r²SCAN can give a metal moments that are too large, or that the real one lacks, and can choose the wrong order."], "caution": "The crystal's structure or ground state is in some doubt; see the notes after the results.", "structure": {"cell": {"a": 9.36, "c": 7.39}, "sites": [["Ca", "3a", 0, 0, 0], ["Co", "18g", 0.3679, 0, 0.5], ["Co", "18h", 0.0914, 0.9086, 0.3694], ["B", "18h", 0.1487, 0.8513, 0.6202]], "relaxed_in": "r²SCAN", "starting_structure": "a calculated one from the Open Quantum Materials Database"}, "values": {"mean_charges_e": {"Ca": 1.44, "Co": 0.07, "B": -0.37}, "charges_of_unlike_sites_e": {"Co1": 0.0, "Co2": 0.14}, "mean_basin_volumes_Å3": {"Ca": 12.5, "Co": 10.5, "B": 8.0}}, "ground_state": {"method": "r²SCAN", "program": "our DFT code", "energy_above_hull_meV_per_atom": 33, "magnetic_order": "ferromagnetic", "kind_of_order_is_decided_in_this_method": false}, "notes_on_the_results": {"notes": ["The remaining notes are on the crystal's structure and ground state.", "The magnetic order is undecided, since the lowest states are too close to rank with confidence."]}, "run_times": {"this_property": ["Our DFT code, r²SCAN single point with Bader charges (19 atoms, 1,024 k-points, spin-polarised): 1.9 min on 16 vCPUs (AMD EPYC)."]}}